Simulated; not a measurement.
{"formula": "Ca2YBiO6", "space_group": "R-3", "property": "spin–orbit splittings at the band edges", "method": {"name": "r²SCAN with spin–orbit coupling", "program": "dft", "known_error": "In our tests on 11 semiconductors with no atom heavier than tellurium, r²SCAN's split-off energies were typically 5% under the measured ones (in Carrier and Wei, arXiv:cond-mat/0403409), while its gaps are usually too narrow, and its spin splittings have had only one test against measurement (Sakano et al., arXiv:1205.3005)."}, "notes": ["The bands, and so the gap, were made self-consistent with spin–orbit coupling, with no atom moved.", "The crystal has an inversion, which with time reversal keeps every level twofold, so no band's spins are split.", "Coordinates of k are in the reciprocal axes of the conventional cell.", "The remaining notes are on the crystal's structure and ground state.", "The gap in r²SCAN is typically 20 to 30% too narrow, by our tests."], "caution": "The crystal's structure or ground state is in some doubt; see the notes after the results.", "structure": {"cell": {"a": 5.853, "c": 14.456}, "sites": [["Ca", "6c", 0, 0, 0.2774], ["Y", "3a", 0, 0, 0], ["Bi", "3b", 0, 0, 0.5], ["O", "18f", 0.0277, 0.4045, 0.2545]], "relaxed_in": "r²SCAN", "starting_structure": "a calculated one from the Alexandria database"}, "values": {"r²SCAN_gap_without_the_coupling_eV": 2.91, "r²SCAN_gap_with_the_coupling_eV": 2.95, "valence_top_at": "zone-boundary point k = (0.5, 0, 0.5)", "conduction_bottom_at": "Γ", "valence_spin_splitting_meV": 0, "valence_spin_splitting_coefficient_α_eV_Å": 0, "conduction_spin_splitting_meV": 0, "conduction_spin_splitting_coefficient_α_eV_Å": 0}, "ground_state": {"method": "r²SCAN", "program": "dft", "energy_above_hull_meV_per_atom": 18, "magnetic_order": "none"}, "notes_on_the_results": {"notes": ["Without the coupling, neither edge is a threefold level that lies clear of the other bands, so no split-off energy is given.", "The remaining notes are on the crystal's structure and ground state.", "Another structure of this formula, one from Alexandria in space group R3, lies 18 meV per atom below the crystal."]}, "run_times": {"this_property": ["r²SCAN+SOC single point with band energies (10 atoms, 4×4×4 k-mesh, with a search for the band edges over many further k-points): 8 s on 16 vCPUs (AMD EPYC)."]}}